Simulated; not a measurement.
{"formula": "CaPtO3", "space_group": "Cmcm", "property": "elastic stiffness", "method": {"name": "r²SCAN, from the stresses under strains of about 1% with the atoms relaxed, at 0 K", "program": "dft", "known_error": "In our tests of r²SCAN on semiconductors and insulators without moments, the bulk modulus was typically 6% from the measured one (167 crystals), and the shear modulus 4%, mostly too high (57)."}, "notes": ["The constants are the independent ones, in Voigt's notation, with x along a and y in the plane of a and b.", "The first three moduli are a polycrystal's, as Hill's means of Reuss's and Voigt's bounds, and they give the sound speeds and the Debye temperature. The hydrostatic bulk modulus is a single crystal's, in the limit of zero pressure. The minimum conductivity is Cahill's estimate of what vibrations alone would carry in the same solid fully disordered, at high temperature, and isn't the crystal's.", "An elastically stable crystal can still have unstable vibrations.", "The values leave out spin–orbit coupling.", "The remaining notes are on the crystal's structure and ground state.", "The measured crystal that matches it was made under high pressure, and may be only metastable at normal pressure.", "In our tests on compounds of Rh, Ir, Pd, Pt or Au with oxygen or a halogen, the gap in r²SCAN was typically 30 to 50% narrower than HSE06's, which may itself be too wide."], "structure": {"cell": {"a": 3.142, "b": 9.89, "c": 7.35}, "sites": [["Ca", "4c", 0, 0.2496, 0.25], ["Pt", "4a", 0, 0, 0], ["O", "4c", 0, 0.9169, 0.25], ["O", "8f", 0, 0.372, 0.5472]], "relaxed_in": "r²SCAN", "starting_structure": "a measured one from the Crystallography Open Database"}, "values": {"bulk_modulus_GPa": 170, "shear_modulus_GPa": 80.5, "young_modulus_GPa": 209, "poisson_ratio": 0.3, "elastically_stable": true, "elastic_constants_GPa": {"C11": 373, "C12": 102, "C13": 69.2, "C22": 230, "C23": 130, "C33": 336, "C44": 71.8, "C55": 50.6, "C66": 93.0}, "density_g_per_cm3": 8.23, "hydrostatic_bulk_modulus_GPa": 168, "bulk_modulus_bounds_GPa": [168, 171], "shear_modulus_bounds_GPa": [75.4, 85.6], "universal_anisotropy_index": 0.7, "bulk_over_shear_modulus": 2.11, "young_moduli_along_x_y_z_GPa": [328, 164, 262], "linear_compressibilities_along_x_y_z_per_TPa": [1.64, 2.72, 1.59], "longitudinal_sound_speed_km_per_s": 5.8, "transverse_sound_speed_km_per_s": 3.13, "mean_sound_speed_km_per_s": 3.49, "debye_temperature_K": 461, "minimum_lattice_thermal_conductivity_W_per_m_K": 1.3}, "ground_state": {"method": "r²SCAN", "program": "dft", "energy_above_hull_meV_per_atom": 0, "magnetic_order": "none"}, "run_times": {"this_property": ["r²SCAN relaxation in a fixed cell for the elastic constants, 6 runs (10 atoms, 162 k-points): from 11 s to 24 s (both of those: 5 steps) on 16 vCPUs, summing to 1.8 min.", "r²SCAN relaxation in a fixed cell for the elastic constants (10 atoms, 162 k-points, 1 step): 13 s on 4 vCPUs (AMD EPYC).", "Together these used 29 vCPU-minutes."]}}